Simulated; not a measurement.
{"formula": "AgZnCl3", "space_group": "C2/c", "property": "relaxed structure and formation energy", "method": {"name": "r²SCAN+rVV10", "program": "dft"}, "notes": ["A learned potential took the relaxation's first steps, and DFT finished it. No distortion of lower symmetry was looked for, except any that an order of spins or orbitals brings, so the crystal may be unstable against one.", "The hull is built from a list of measured and predicted phases of these elements, in the same method. Most of those were relaxed by a learned potential and then loosely by DFT, which in a few left the potential's cell as it was.", "In our tests the cohesive energies of 22 transition metals missed by 0.4 eV per atom on average, and a compound carries its elements' errors in proportion.", "A label such as Ag1 counts that element's sites, in the structure's order.", "The formation energy is relative to fcc Ag, hcp Zn and Cl₂ molecules.", "Our list of phases has no other structure of this formula, so none was compared.", "r²SCAN+rVV10 puts Cu's and Ag's filled d levels too high, so such a compound's gap is typically 1 to 2 eV too narrow, and can close."], "structure": {"cell": {"a": 12.62, "b": 11.525, "c": 6.574, "beta": 102.34}, "sites": [["Ag", "4e", 0, 0.0992, 0.25], ["Ag", "4e", 0, 0.7274, 0.25], ["Zn", "8f", 0.1981, 0.4128, 0.2817], ["Cl", "8f", 0.1204, 0.0837, 0.64], ["Cl", "8f", 0.1308, 0.2518, 0.1144], ["Cl", "8f", 0.1321, 0.4271, 0.5837]], "relaxed_in": "r²SCAN+rVV10", "before_relaxation": {"source": "a calculated one from the Alexandria database", "space_group": "C2/c", "cell": {"a": 13.075, "b": 12.336, "c": 6.698, "beta": 107.01}, "sites": [["Ag", "4e", 0, 0.1025, 0.25], ["Ag", "4e", 0, 0.7233, 0.25], ["Zn", "8f", 0.2004, 0.4159, 0.2787], ["Cl", "8f", 0.1178, 0.0848, 0.6352], ["Cl", "8f", 0.1261, 0.2609, 0.1153], ["Cl", "8f", 0.1381, 0.4332, 0.5702]]}}, "values": {"formation_energy_eV_per_atom": -1.109, "energy_above_hull_meV_per_atom": 15, "cohesive_energy_eV_per_atom": 2.87, "band_gap_eV": 2.68, "gap_is_direct": false, "least_direct_gap_eV": 2.72, "density_g_per_cm3": 3.98, "volume_Å3_per_atom": 23.35, "magnetic_order": "none", "dimensions_of_bonding": 3, "is_polar": false, "nearest_neighbours_Å": {"Zn–Cl": 2.23, "Ag–Cl": 2.61}, "neighbours": {"Ag1": "6 Cl (4 at 2.69 and 2 at 2.78 Å) [AgCl₆ octahedron, angles 82 to 98°]", "Ag2": "6 Cl (2 at 2.61, 2 at 2.81 and 2 at 2.84 Å) [AgCl₆ octahedron, angles 80 to 102°]", "Zn": "4 Cl at 2.23 to 2.32 Å [ZnCl₄ tetrahedron, angles 106 to 113°]", "Cl1": "1 Zn at 2.24 Å and 3 Ag (1 at 2.69, 1 at 2.78 and 1 at 2.84 Å)", "Cl2": "1 Zn at 2.23 Å and 2 Ag at 2.61 and 2.69 Å", "Cl3": "2 Zn at 2.31 and 2.32 Å (113° apart) and 1 Ag at 2.81 Å"}, "shortest_distances_of_other_pairs_Å": {"Ag–Ag": 3.85, "Zn–Zn": 3.85}, "lowest_mixture_of_other_formulas": [{"formula": "ZnCl2", "space_group": "P4_2/nmc", "share_of_atoms": 0.6, "formation_energy_eV_per_atom": -1.424, "structure_is_from": "the Materials Project"}, {"formula": "AgCl", "space_group": "Fm-3m", "share_of_atoms": 0.4, "formation_energy_eV_per_atom": -0.673, "structure_is_from": "the Materials Project"}], "energy_above_that_mixture_meV_per_atom": 15}, "notes_on_the_results": {"notes": ["Through its 6 Cl, Ag1 shares edges with 5 Ag, and corners with 6 Zn. Through its 6 Cl, Ag2 shares edges with 3 Ag, and corners with 8 Zn. Through its 4 Cl, Zn shares corners with 7 Ag and 2 Zn (Zn–Cl–Zn 113°).", "No moments survive from a start with parallel spins.", "The band gap is indirect, from a point near k = (0.29, 0, −0.39) to Γ. The least direct gap lies at Γ. Here k is in the reciprocal axes of the conventional cell."], "on_the_method": {"known_error": "On compounds with a large volume per atom in our tests, it missed measured formation enthalpies by 0.06 eV per atom and volumes by 1.7% on average. Its competing phases and elements may have used any of our builds. Put on one zero, their energies agreed within 0.13 meV per atom in nine of ten, but about one magnetic run in fifty ended in another state."}}, "run_times": {"relaxation_and_ground_state": ["The learned potential PET-MAD, first guess at the structure, which DFT may not use (20 atoms): 18 s on 4 vCPUs (Intel Xeon).", "r²SCAN+rVV10 single point, 2 runs (20 atoms): 29 s (24 k-points, spin-polarised) and 46 s (90 k-points) on 4 vCPUs (Intel Xeon 6975P-C).", "r²SCAN+rVV10 relaxation (20 atoms, 24 k-points, 6 steps): 12 s on 16 vCPUs (Intel Xeon 6975P-C).", "r²SCAN+rVV10 single point with band energies (20 atoms, 24 k-points, bands at 68 k-points): 15 s on 16 vCPUs (Intel Xeon).", "r²SCAN+rVV10 single point with band energies (20 atoms, 24 k-points, bands at 39 k-points): 15 s on 4 vCPUs (AMD EPYC).", "Together these used 14 vCPU-minutes."]}}